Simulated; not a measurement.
{"formula": "K3Ac2BiO6", "space_group": "C2/m", "property": "band gap", "method": {"name": "HSE06, without phonons or spin–orbit coupling, but for the values that name the coupling", "program": "dft", "known_error": "In our tests on 56 compounds of Tl, Pb or Bi, HSE06 without spin–orbit coupling missed the measured gap by 0.5 eV on average, and was usually too wide."}, "notes": ["HSE06's band edges were sought on its k-mesh, at points where the ground state's bands lie at or near their edges, and where its own levels pointed to a narrower gap. So a place that symmetry doesn't fix is usually taken from those bands, and is only rough.", "The change that spin–orbit coupling makes to the gap is from HSE06 made self-consistent with it.", "In our tests on 16 gaps under 4 eV, HSE06 with the coupling was 0.2 eV narrower than measured on average, and it can be 1 eV narrower in an ionic crystal.", "Coordinates of k are in the reciprocal axes of the conventional cell."], "values": {"band_gap_eV": 4.62, "gap_type": "direct", "valence_top_at": "near k = (0.03, 0.33, −0.5)", "conduction_bottom_at": "near k = (0.03, 0.33, −0.5)", "least_direct_gap_eV": 4.62, "band_gap_with_spin_orbit_eV": 3.98, "gap_type_with_spin_orbit": "indirect", "least_direct_gap_with_spin_orbit_eV": 4.05}, "structure": {"cell": {"a": 6.506, "b": 11.276, "c": 6.623, "beta": 108.91}, "sites": [["K", "2a", 0, 0, 0], ["K", "4g", 0, 0.3417, 0], ["Bi", "2d", 0, 0.5, 0.5], ["Ac", "4h", 0, 0.1672, 0.5], ["O", "4i", 0.241, 0, 0.6991], ["O", "8j", 0.2284, 0.338, 0.7004]], "relaxed_in": "r²SCAN", "starting_structure": "a calculated one from the Alexandria database"}, "ground_state": {"method": "r²SCAN", "program": "dft", "energy_above_hull_meV_per_atom": 63, "band_gap_eV": 3.97, "band_gap_with_spin_orbit_eV": 3.36, "magnetic_order": "none"}, "run_times": {"this_property": ["HSE06 single point with band energies, 2 runs (12 atoms, 3×3×3 k-mesh): 13 s (bands at 3 k-points) and 17 s (bands at 8 k-points) on 16 vCPUs (Intel Xeon).", "HSE06+SOC single point with band energies (12 atoms, 3×3×3 k-mesh, bands at 3 k-points): 9.5 min on 32 vCPUs (Intel Xeon).", "Together these used 5.2 vCPU-hours."]}}